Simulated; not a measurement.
{"formula": "La2YFeBi", "space_group": "P4/mmm", "property": "relaxed structure and formation energy", "method": {"name": "r²SCAN+rVV10", "program": "our DFT code", "known_error": "On compounds with a large volume per atom in our tests, it missed measured formation enthalpies by 0.06 eV per atom and volumes by 1.7% on average. Its competing phases and elements may have used any of our builds. Put on one zero, their energies agreed within 0.13 meV per atom in nine of ten, but about one magnetic run in fifty ended in another state."}, "notes": ["A learned potential took the relaxation's first steps, and DFT finished it. No distortion of lower symmetry was looked for, except any that an order of spins or orbitals brings, so the crystal may be unstable against one.", "The values with spin–orbit coupling rest on a further run, with no atom moved. All the others leave it out. In our tests on six compounds, our DFT code and VASP differed by 0.01 eV per atom on average in the coupling's effect on the formation energy.", "The hull is built from a list of measured and predicted phases of these elements, in the same method. Most of those were relaxed by a learned potential and then loosely by DFT, which in a few left the potential's cell as it was.", "In our tests the cohesive energies of 22 transition metals missed by 0.4 eV per atom on average, and a compound carries its elements' errors in proportion.", "Without spin–orbit coupling, which lowers free atoms of Tl, Pb, Bi and Po, the cohesive energy is too high.", "The states at the Fermi level are averaged over about 0.1 eV.", "Our list of phases has no other structure of this formula, so none was compared.", "r²SCAN puts the magnetic metals Cr, Fe and Co too low in energy beside many of their compounds, so one that has been made can seem unstable, most of all where that element is among its competing phases. In our tests, the formation energies of CoSb, Co₂P, Zr₂Co, HfCo₂, FeGe, FeSi and Cr₃Si lay about 0.1 to 0.2 eV per atom above measured ones, but those of Pt's alloys with Cr or Fe (CrPt₃, FePt, FePt₃ and Fe₃Pt) lay about as far below."], "values": {"formation_energy_eV_per_atom": -0.372, "energy_above_hull_meV_per_atom": 189, "cohesive_energy_eV_per_atom": 4.43, "band_gap_eV": 0.0, "states_at_fermi_level_per_eV_per_atom": 0.68, "unenhanced_sommerfeld_coefficient_mJ_per_K2_per_mol_of_atoms": 1.6, "density_g_per_cm3": 7.58, "volume_Å3_per_atom": 27.67, "magnetic_order": "none", "formation_energy_with_spin_orbit_eV_per_atom": -0.354, "band_gap_with_spin_orbit_eV": 0.0, "states_at_fermi_level_with_spin_orbit_per_eV_per_atom": 0.68, "dimensions_of_bonding": 3, "is_polar": false, "nearest_neighbours_Å": {"La–Fe": 2.5, "Y–Fe": 2.77, "Y–Bi": 3.54}, "neighbours": {"La": "2 Fe at 2.50 Å (180° apart), 4 La at 3.54 Å, 4 Y at 3.73 Å and 4 Bi at 3.73 Å", "Y": "2 Fe at 2.77 Å (180° apart), 4 Bi at 3.54 Å and 8 La at 3.73 Å", "Fe": "4 La at 2.50 Å and 2 Y at 2.77 Å", "Bi": "4 Y at 3.54 Å and 8 La at 3.73 Å [cuboctahedron]"}, "lowest_mixture_of_other_formulas": [{"formula": "La2Bi", "space_group": "I4/mmm", "share_of_atoms": 0.6, "formation_energy_eV_per_atom": -0.93, "structure_is_from": "the Materials Project"}, {"formula": "Y6Fe23", "space_group": "Fm-3m", "share_of_atoms": 0.252, "formation_energy_eV_per_atom": -0.012, "structure_is_from": "the Materials Project"}, {"formula": "Y", "share_of_atoms": 0.148}], "energy_above_that_mixture_meV_per_atom": 189}, "structure": {"cell": {"a": 5.001, "c": 5.532}, "sites": [["La", "2e", 0, 0.5, 0.5], ["Y", "1a", 0, 0, 0], ["Fe", "1b", 0, 0, 0.5], ["Bi", "1c", 0.5, 0.5, 0]], "relaxed_in": "r²SCAN+rVV10", "before_relaxation": {"source": "a calculated one from the Alexandria database", "space_group": "P4/mmm", "cell": {"a": 5.103, "c": 5.497}, "sites": [["La", "2e", 0, 0.5, 0.5], ["Y", "1a", 0, 0, 0], ["Fe", "1b", 0, 0, 0.5], ["Bi", "1c", 0.5, 0.5, 0]]}}, "notes_on_the_results": {"notes": ["The formation energy is relative to double hcp La, hcp Y (ferromagnetic in r²SCAN+rVV10, unlike the real metal; the moments lower that metal by about 40 meV per Y atom), ferromagnetic bcc Fe and rhombohedral Bi.", "No lower state came from starting with parallel or opposed spins."]}, "run_times": {"relaxation_and_ground_state": ["The learned potential PET-OMat, first guess at the structure, which DFT may not use (5 atoms): 7 s on 4 vCPUs (AMD EPYC).", "Our DFT code, r²SCAN+rVV10 single point, 13 runs: from 10 s (5 atoms, 400 k-points, light settings) to 69 s (10 atoms, 144 k-points, spin-polarised, light settings) on 4 vCPUs (Intel Xeon), summing to 5.8 min.", "Our DFT code, r²SCAN+rVV10 single point, 4 runs (10 atoms, spin-polarised, light settings): from 8 s (196 k-points) to 15 s (192 k-points) on 16 vCPUs, summing to 47 s.", "Our DFT code, r²SCAN+rVV10 relaxation (5 atoms, 256 k-points, 5 steps): 17 s on 4 vCPUs (Intel Xeon).", "Our DFT code, r²SCAN+rVV10 relaxation, 5 runs: from 10 s (5 atoms, 588 k-points, 5 steps) to 44 s (10 atoms, 128 k-points, spin-polarised, 9 steps) on 16 vCPUs (AMD EPYC), summing to 2.1 min.", "Our DFT code, r²SCAN+rVV10 single point (10 atoms, 144 k-points, spin-polarised, light settings): 1.8 min on 4 vCPUs (Intel Xeon).", "Our DFT code, r²SCAN+rVV10 single point with band energies (5 atoms, 320 k-points, bands at 165 k-points): 18 s on 4 vCPUs (Intel Xeon).", "Our DFT code, r²SCAN+rVV10 single point with density of states (5 atoms, 128 k-points, 1,024-point k-mesh for the density of states): 15 s on 4 vCPUs (Intel Xeon).", "Our DFT code, r²SCAN+rVV10+SOC single point with density of states (5 atoms, 128 k-points, 1,024-point k-mesh for the density of states): 18 s on 16 vCPUs (AMD EPYC).", "Together these used 86 vCPU-minutes."]}}